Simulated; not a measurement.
{"formula": "LaFeNiAs2", "space_group": "I-4m2", "property": "plasma frequency and Fermi velocity", "method": {"name": "r²SCAN", "program": "Our DFT code and BoltzTraP2 26.3.1", "known_error": "In our tests on 28 metals, its plasma frequencies missed the measured ones by 13% in the median and were mostly too high, most of all in the magnets Fe and FeSn, at 1.7 and 2.6 times the measured."}, "notes": ["BoltzTraP2 interpolated the bands from 509 irreducible k-points. The sums over the Fermi surface are at 300 K, without spin–orbit coupling. The plasma frequency is Drude's, unscreened. All electrons are taken to have one mean free path λ, which isn't calculated. Correlations that make electrons heavier are left out.", "These are the figures of the magnetic order that is given, and can change much with that order.", "The remaining notes are on the crystal's structure and ground state.", "r²SCAN puts the magnetic metals Cr, Fe and Co too low in energy beside many of their compounds, so one that has been made can seem unstable, most of all where that element is among its competing phases.", "r²SCAN can give a metal moments that are too large, or that the real one lacks, and can choose the wrong order."], "values": {"plasma_frequency_eV": 2.23, "rms_fermi_velocity_1e5_m_per_s": 2.44, "resistivity_times_mean_free_path_1e-16_ohm_m2": 25.9, "lowest_plasma_frequency_eV": 1.96, "highest_plasma_frequency_eV": 2.36, "resistivity_times_mean_free_path_along_best_axis_1e-16_ohm_m2": 23.5, "resistivity_times_mean_free_path_along_worst_axis_1e-16_ohm_m2": 32.3}, "structure": {"cell": {"a": 4.012, "c": 11.307}, "sites": [["La", "2a", 0, 0, 0], ["Fe", "2c", 0, 0.5, 0.25], ["Ni", "2d", 0, 0.5, 0.75], ["As", "4e", 0, 0, 0.361]], "relaxed_in": "r²SCAN", "starting_structure": "a calculated one from the Alexandria database"}, "ground_state": {"method": "r²SCAN", "program": "our DFT code", "energy_above_hull_meV_per_atom": 46, "magnetic_order": "antiferromagnetic"}, "repeats": [{"of": "a sum over the Fermi surface", "report": ["Fermi surface at 300 K, on the structure that our DFT code relaxed, by BoltzTraP2 on VASP's bands in r²SCAN without spin–orbit coupling.", "The plasma frequency is 2.36 eV in the ab plane and 1.96 along c, with a root mean square of 2.23. The root-mean-square velocity is 2.45 × 10⁵ m/s. On its own k-mesh and at 300 K, this sum has 0.58 states per eV and atom at the Fermi level.", "With one mean free path for all electrons, the resistivity times that path is 23.6 × 10⁻¹⁶ Ω m² in the ab plane and 32.3 along c, with a harmonic mean of 25.9.", "Each run chooses its own uniform k-mesh, which here has 3,072 points, so part of any difference from another run may be the mesh's."], "run_times": {"this_calculation": ["BoltzTraP2, band interpolation and Boltzmann transport, 3 runs (10 atoms, 10 bands): from 4 s (83 irreducible k-points) to 5 s (509 irreducible k-points) on 4 vCPUs (AMD EPYC), summing to 14 s."]}}], "notes_on_the_results": {"notes": ["The plasma frequency is 2.36 eV in the ab plane and 1.96 along c, with a root mean square of 2.23. On their own k-mesh, these sums have 0.58 states per eV and atom at the Fermi level.", "The resistivity times λ is 23.5 × 10⁻¹⁶ Ω m² in the ab plane and 32.3 along c, with a harmonic mean of 25.9."]}, "run_times": {"this_property": ["Our DFT code, r²SCAN single point with band energies, 5 runs (10 atoms, 560 k-points, spin-polarised): from 30 s (bands at 83 k-points) to 68 s (bands at 320 k-points) on 16 vCPUs (AMD EPYC), summing to 4.5 min.", "BoltzTraP2, band interpolation and Boltzmann transport, 3 runs (10 atoms, 10 bands): from 5 s (83 irreducible k-points) to 6 s (207 irreducible k-points) on 4 vCPUs (AMD EPYC), summing to 16 s.", "Together these used 73 vCPU-minutes."]}}